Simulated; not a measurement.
{"formula": "K3Er2TmO6", "space_group": "C2/m", "property": "refractive index and optical absorption", "method": {"name": "r²SCAN by independent particles, moved to HSE06's gap, without excitons, local fields, phonons or spin–orbit coupling", "program": "our DFT code", "known_error": "We have no test with 4f electrons held in the core, and in our tests on 54 other crystals with direct gaps over 1.2 eV, it missed the refractive index measured below the gap by 3% on average."}, "notes": ["The 4f electrons of Er and Tm are held in the core, so every transition from or to them is missing, and the real crystal can absorb light below these onsets.", "Coordinates of k are in the reciprocal axes of the conventional cell.", "The remaining notes are on the crystal's structure and ground state.", "Er and Tm are calculated as trivalent, with their 4f electrons held in the core, so those moments and levels are left out. Their PAW files are pslibrary's, regenerated with an added f projector that was set by agreement with VASP.", "Tm's empty 4f level may really lie below the conduction band, and narrow the gap.", "The gap in r²SCAN is usually too narrow, unless a real 4f level lies inside it."], "values": {"refractive_index_at_long_wavelengths": 1.8, "electronic_permittivity": 3.24, "refractive_index_at_589_nm": 1.83, "refractive_index_at_589_nm_by_polarisation": {"perpendicular to the ab plane": 1.78, "along a": 1.85, "along b": 1.85}, "birefringence_at_long_wavelengths": 0.066, "birefringence_at_589_nm": 0.071, "abbe_number": 44, "onset_of_direct_absorption_at_1_per_μm_eV": 5.75, "onset_above_band_gap_eV": 0.09, "onset_of_direct_absorption_at_10_per_μm_eV": 5.94, "direct_absorption_at_589_nm_per_μm": 0, "efficiency_of_an_ideal_solar_cell_0.5_μm_thick_by_direct_absorption_percent": 0.0}, "structure": {"cell": {"a": 5.891, "b": 10.204, "c": 6.484, "beta": 107.63}, "sites": [["K", "2a", 0, 0, 0], ["K", "4g", 0, 0.3335, 0], ["Er", "4h", 0, 0.1667, 0.5], ["Tm", "2d", 0, 0.5, 0.5], ["O", "4i", 0.2296, 0, 0.6841], ["O", "8j", 0.2273, 0.3341, 0.6842]], "relaxed_in": "r²SCAN", "starting_structure": "a calculated one from the Alexandria database"}, "ground_state": {"method": "r²SCAN", "program": "our DFT code", "energy_above_hull_meV_per_atom": 0, "magnetic_order_without_4f_moments": "none"}, "notes_on_the_results": {"notes": ["Every transition is moved up by 0.95 eV, which makes the least direct gap 5.70 eV, as in HSE06. The band gap in HSE06 is 5.66 eV, and without phonons nothing is absorbed between the two.", "The transition across r²SCAN's least direct gap, at a point near k = (0.51, 0.42, −0.5), is forbidden or nearly so: its Kane energy 2|p|²/m is under 0.01 eV. The first transition at that point whose mean Kane energy is 1 eV or more lies 0.18 eV higher.", "The polarisations' onsets lie close together: their spread, from where one reaches 1 per μm to where all do, is 0.08 eV.", "Up to 13 eV, the mean ε₂, smoothed by 0.1 eV, has peaks of 2.7 at 7.1 eV, 2.8 at 8.3 eV, 4.1 at 10.3 eV and 3.9 at 11.9 eV.", "The onsets share the error of HSE06's gap. In our tests on crystals other than halides to which it gave 4 to 6 eV, HSE06 missed 14 measured band gaps by 0.4 eV on average, nearly always too narrow, and 28 edges of absorption by as much, either way."]}, "run_times": {"this_property": ["Our DFT code, HSE06 single point with band energies (12 atoms, 30 k-points, bands at 7 k-points): 53 s on 16 vCPUs (Intel Xeon).", "Our DFT code, r²SCAN single point with independent-particle optics (12 atoms, 100 k-points, 102 bands, k·p interpolation between the k-points): 1.7 min on 4 vCPUs (Intel Xeon).", "Our DFT code, r²SCAN single point with independent-particle optics (12 atoms, 100 k-points, 1 k-point for the optics, 40 empty bands): 35 s on 4 vCPUs (Intel Xeon).", "Together these used 23 vCPU-minutes."]}}